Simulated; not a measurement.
{"film": "Ru", "face": "Ru(0001)", "precursor": "Ru(acac)3", "co_reactants": ["O2", "NH3"], "abbreviations": {"Hacac": "acetylacetone (enol), C5H8O2", "acac": "acetylacetonate, C5H7O2"}, "about": "A calculated cycle of thermal atomic layer deposition (ALD), in growth on one face of the film itself, so it says nothing of nucleation on another material. Its values are calculated, and use a measurement only where they say so. The precursor and the process may never have been tried, and volatility wasn't calculated. * marks an adsorbed species, (g) a gas and (s) a solid. Formulas show which atoms are joined, and no multiple bonds.", "caveat": "In rev-vdW-DF2's tests of this slab with Cl, CO and an adatom, a finer k-mesh than the energies' moved an energy of adsorption by up to 0.01 eV (0.5%), a wider cell (where the site was the same) by 0.01 eV (0.6%), and more held layers by 0.07 eV (3.3%), where the percentages are of those energies' mean size.", "series": ["Thermal ALD on Ru(0001) with O2 and then NH3, in which the metal's precursor changes", "Thermal ALD on Ru(0001) from Ru(acac)3, in which the co-reactant changes", "Thermal ALD from Ru(acac)3 and O2 and then NH3, in which the film or its face changes"], "conditions": "Ru(acac)3 at 10 Pa for 2 s, then O2 at 100 Pa for 10 s, then NH3 at 100 Pa for 10 s, each followed by 5 s in vacuum.", "method": {"slab": "The slab was cut from the crystal at rev-vdW-DF2's lattice (a = 2.711, c = 4.276 Å), and is 6.4 Å thick, with its lowest 50% of atoms held.", "dft": "Plane-wave PAW DFT in our DFT code. Each adsorbed fragment and each step was calculated alone on a slab about 11 to 14 Å wide. Learned potentials proposed poses and paths, and rev-vdW-DF2 gave the structures and the adsorbates' harmonic vibrations. r²SCAN+rVV10, optB88-vdW and RPBE are single points on those. optB88-vdW is close kin to rev-vdW-DF2, so their agreement shows little. RPBE has no dispersion, and can leave a molecule unbound on those structures, which acts as a false barrier to its landing, so its kinetics means little for bulky precursors.", "network": "The steps were listed by rule: the loss of each ligand, the scissions of small fragments, chosen transfers of H and of ligands, and the ways to volatile products. A step outside that list may be faster. A metal complex or silane that any of our cycles doses is taken only in the pose in which it lands, even where a step makes it on the face. Some have a form that is lower by 0.2 to about 2 eV, so such a step can be far too slow. A larger ligand breaks down only by the one or two routes that a rough search with the learned potential PET-MAD found easiest, and takes H in one order. That choice matters: for one Ru precursor, adding other cycles' carbon fragments cut the growth 7 to 600 times, and the precursor's own deposition thousands of times.", "rates": "Harmonic transition-state theory, on the adsorbates' own modes less a saddle's lowest, with those under 50 cm⁻¹ raised to that, and ideal gases with their full entropy. There's no tunnelling, and equivalent paths count once. Diffusion and a molecule's landing in its adsorbed state are assumed to have no barrier. An atom joins or leaves a solid, with no barrier, as a bare adatom. On a flat face a lone one usually lies well above the solid, so the last ligand may leave more easily at a real step or island. A metal atom can also do so with one of the face's O, as at a kink, and in a further run with one halogen. Either can give etching, which may or may not be real. Where DFT's layers of a compound film's own elements, or of Al or Zn, gather into islands, atoms also pass straight between those and the solids, which can speed etching as well as growth, though a step's values are a lone adatom's. Other atoms first have to leave theirs.", "simulation": "Our own mean-field rate equations, with 15 sites a nm² and nothing fitted to measurements, ran from the clean face for up to 100 cycles. Residues can go on building up for thousands, so even a growth that isn't marked as still changing may later fall, or stop. By-products never return, one with a metal, Si or B but no C or H leaves no faster than its vapour pressure in that functional allows (where it isn't also a reactant, and the calculated solids and 100 Pa of O2 can make it up; RPBE's is often many powers of ten above the others', and can give false etching), and the face keeps its structure. In a cycle, residues stay on top and block the face, and a solid that their chemical potentials favour is only noted. The precursor was also run by itself, on the steps that all its cycles on this face share, and once more with its metal's carbides, nitrides, oxides and phosphides free to grow and one atomic layer of the film within reach. Any carbon of its own can also become graphite, with no barrier, in a third such run, and in no other. In those three its own O, and its N except on a nitride, are crowded as its other fragments are. No other solid has a surface of its own, so the model can miss the growth of an oxide that ends a real window. The cycles ended sooner only where they repeated exactly, or were very slow to integrate. Any others are marked as still changing if their deposit varied by over 5% plus 0.005 atoms a nm² in the last 30, unless they swing. A swing's mean can depend on the time steps. Bare foreign adatoms that are under 1e-20 a site name no solid, unless the face also holds islands of them, or bare carbon chains.", "crowding": "A fragment's binding weakens as in DFT's layers of it, or of one with the same two or more atoms other than H, and steeply beyond the densest, which a small cell can make too sharp for a large ligand. Any other, and NH3, is raised by the layer's spreading pressure times its van der Waals footprint, and if it's volatile by at most its binding. Any attraction in DFT's layers is left out, unless single atoms gather into islands. A gas with a calculated vapour pressure counts as volatile above 1e-4 Pa, a sharp switch that can itself start or stop the growth. Only this cycle's own layers lend their curves, so another cycle on this face may crowd the same fragment differently. A molecule that may lie on top of the layer takes almost no room, so one that evaporates slowly can pile up past a layer. A metal complex's saddle is raised as its reactants are, and any other by the mean of its two sides. There are no hydrogen bonds between unlike species, so NH3 and H2O are hindered too much. In 5678 of our rev-vdW-DF2 calculations of a fragment or a saddle in a layer of another, made after this rule was chosen, the mean rise was 0.52 eV, and 0.80 eV by this rule, whose mean error was 0.50 eV (77% of the rises' mean size). 40% of those layers were of O, CO, Cl or F, and 75% on pure metals. A full layer can jam, since a step's products need their whole size in it, which can give a false lack of growth. Growth can be very sensitive to those sizes: making one residue 7% smaller cut one cycle's a hundredfold, and giving fragments that differ only in H their own sizes, in place of one, moved some onsets by over 200 K, in several functionals alike. The model also assumes that H crowds only H, that bare metal atoms crowd only each other, that a co-reactant's own O, N, halogen, Si, B, Al or Zn species crowd only each other (but for O beside a halide or oxide precursor), and that all the rest crowd each other. In DFT's layers those groups do crowd each other. The assumption stands in for a real layer's defects and for reactions on top of it, so the groups' amounts can add up to more than a real face holds. One further run has a single group. Where a layer was calculated in two cells, and its lone fragment binds more strongly in the wider one than in the narrower, that gain is left out, as is any smaller repulsion."}, "checks_against_measurements": ["This model missed our pass mark against published processes (70% of each outcome right, and temperatures within 50 K, better than guessing their median and 75% in order). So did an earlier version, whose cases guided its changes. It ran at its own doses, on flat faces, and is fitted to no case, but wasn't built blind to any. Growth counted, self-limited or not, at any temperature that the paper tried, unless one foreign solid stayed favoured. The figures are rev-vdW-DF2's. Its new cases are too few for a pass. Of 6 processes that grew the metal, it grew it in 3, but all of those are just old cases with one more dose. In 6 that grew an oxide or a nitride, it grew no metal, but nothing else either. For 7 precursors, its temperatures of decomposition were a mean 219 K from the published ones (42% of the absolute temperature; +162 K with its sign), or 120 K (23%; +40 K) if their carbon can become graphite, against 85 K for guessing their median. Many of the published ones are only upper bounds, and one is disputed. On the old cases, which are no test of the changes, it grew the metal in 19 of the 24 that did (RPBE in 4, and rev-vdW-DF2 in 2 if every adsorbate crowds every other), and wrongly in 3 of the 11 that didn't. It was off by 78 K (16%; +58 K) in 18 lowest reported temperatures of growth, against 47 K for guessing, and by 267 K (50%; +255 K) in 8 of decomposition, or 126 K (24%; +37 K) with graphite, against 86 K. Temperatures outside 50 to 650 °C count as those ends, and without graphite 9 of the 15 precursors didn't decompose below 650 °C. Most of the processes that grew the metal burn the ligands of Ru, Rh or Ir, and none confirms the model's growth from a chloride, or of a silicide or an aluminide.", "Against the tabulated enthalpies of 26 whole reactions of 12 precursors (halides, carbonyls and RuO₄), for each molecule of precursor, the mean absolute error was 1.57 eV (47% of the mean size) in rev-vdW-DF2, 1.59 (47%) in r²SCAN+rVV10, 1.94 (57%) in optB88-vdW and 1.76 (52%) in RPBE. Every one was too far uphill in every method, so the methods' spread doesn't show this error. VASP repeated three of them in all but RPBE, and was a further 0.05 to 0.36 eV uphill (2% to 13% of the error). In rev-vdW-DF2, 93 differences between them of over 0.3 eV (5.1 on average) were 15% off, and 95% had the right sign. So rev-vdW-DF2 missed our pass mark (0.5 eV and 15%). For 3 that burn two precursors' ligands, the mean absolute error was 5.53 eV (8.9% of the mean size) in rev-vdW-DF2, 4.46 (7.1%) in r²SCAN+rVV10, 5.67 (9.1%) in optB88-vdW and 4.88 (7.8%) in RPBE. So rev-vdW-DF2 missed our pass mark (the same).", "Against 15 barriers of small molecules on Ru, Rh, Ir and NiAl, derived from measurements (three are those of functionals that match molecular beams, one of them RPBE), the mean absolute error was 0.41 eV (46% of the mean size) in rev-vdW-DF2, 0.50 (55%) in r²SCAN+rVV10, 0.35 (39%) in optB88-vdW and 0.16 (18%) in RPBE. On average rev-vdW-DF2 put the 7 from the gas 0.56 eV (77%) too low, the 5 splittings on the surface 0.29 eV (31%) too low and the 3 recombinations 0.28 eV (22%) too high. In rev-vdW-DF2, 29 differences between them of over 0.2 eV (0.87 on average) were 58% off, and 86% had the right sign. So rev-vdW-DF2 missed our pass mark (0.2 eV and 25%, with differences under 50% off and 85% right in sign). RPBE met it. Trends between faces are barely tested. No measured case had a halogen, a precursor or a large ligand, or was on Mo or a silicide.", "Against 9 binding energies of H, O and small molecules on Ru, Rh and Ir, derived from measurements, the mean absolute error was 0.33 eV (29% of the mean size) in rev-vdW-DF2, 0.49 (43%) in r²SCAN+rVV10, 0.33 (29%) in optB88-vdW and 0.29 (25%) in RPBE. In rev-vdW-DF2, all of them were too strong. RPBE's error is mostly that of NH₃ and two alkanes, which it binds too weakly or not at all. In rev-vdW-DF2, 7 differences between them of over 0.2 eV (0.61 on average) were 25% off, and 100% had the right sign. So rev-vdW-DF2 missed our pass mark (0.2 eV and 25%, with differences under 50% off and 85% right in sign). Trends between faces are barely tested. No measured case had a halogen, a precursor or a large ligand, or was on Mo or a compound."], "this_network": {"fragments": 80, "steps": {"with a saddle": 149, "with no saddle on their lowest proposed path": 3, "with an estimated top": 2}, "layers": 17}, "how_steps_are_given": "Each functional's list is the reaction energy and the barrier (electronic, in eV), and log10 of the rate constant per second at 200, 300 and 400 °C. All are for the bare face, and count from reactants that lie apart, so crowding changes them. A rate is the constant times each reactant's coverage, and a landing's is for one site at its dose's pressure. The bonds and the prefactor are rev-vdW-DF2's, and the prefactor goes with the electronic barrier at 300 °C. The lists of fastest steps rank only scissions, chosen transfers and desorption, and not additions or most other reverse steps, which may be faster.", "cycle": {"simulation": "rev-vdW-DF2's at 275 °C", "outcome": "self-limited growth", "its last cycle's balance for each Ru atom, to two figures, without traces but with side reactions, which an endless supply of gas can make huge": "Ru(acac)3(g) + 11 O2(g) → Ru(s) + 12 CO2(g) + 2.6 CO(g) + 10 H2(g) + 0.06 H2O(g)", "route": "One closed route along that cycle's net flows, for one unit of Ru. Others run beside it, so its net reaction needn't be the balance. On balance this route takes up no NH3.", "net": {"reaction": "Ru(acac)3(g) + 12 O2(g) → Ru(s) + 15 CO2(g) + 21/2 H2(g)", "electronic energy, and free energy at 200, 300 and 400 °C with each gas at 1 bar, in eV": {"rev-vdW-DF2": [-45.52, -54.44, -55.93, -57.45], "r²SCAN+rVV10": [-43.67, -52.59, -54.07, -55.59], "optB88-vdW": [-45.58, -54.5, -55.98, -57.5], "RPBE": [-46.35, -55.26, -56.75, -58.27]}, "agreement": "The functionals agree on the sign at 300 °C, where they differ by up to 2.68 eV, or 5% of its mean size.", "by_other_methods": {"about": "Enthalpy at 298 K, partly from measurement. The gases and the solid's free atoms are in each method, in Gaussians, with rev-vdW-DF2's vibrations. The atoms condense by their elements' measured enthalpies of sublimation (CRC Handbook, 2000), and a compound forms from its elements in rev-vdW-DF2. It has no spin–orbit coupling, whose lowering of a heavy atom would put deposition further downhill. No rate or simulation uses it. Against the tabulated enthalpies of 12 reductions of gaseous halides and oxides by H₂, the mean absolute error was 0.46 eV (20% of the mean size) in ωB97M-V, 0.55 (23%) in ωB97M(2) and 0.35 (15%) in CCSD(T). So ωB97M-V missed our pass mark (0.5 eV and 15%). On the 26 reactions by which the slabs' methods were checked, the mean absolute error was 0.72 eV (21% of the mean size) in ωB97M-V, 0.85 (25%) in ωB97M(2) and 0.32 (9.4%) in CCSD(T). On the 3 that burn ligands, the mean absolute error was 1.68 eV (2.7% of the mean size) in ωB97M-V, 1.68 (2.7%) in ωB97M(2) and 0.32 (2.1%) in CCSD(T) (on the 1 that gave a value). No scored case had Rh or Ir.", "enthalpy_at_25_°C_eV": {"ωB97M-V": -48.64, "ωB97M(2)": -49.03}}}, "doses": [{"dose": "Ru(acac)3", "sum": "Ru(acac)3(g) + 6 O* → Ru(s) + 6 CO2(g) + 39/4 H2(g) + 3/2 CHC* + 6 C*", "steps": [{"step": "Ru(acac)3(g) → Ru(acac)3*", "rev-vdW-DF2": [-3.3, 0.0, 3.6, 3.6, 3.5], "r²SCAN+rVV10": [-3.88, 0.0, 3.6, 3.6, 3.5], "optB88-vdW": [-3.23, 0.0, 3.6, 3.6, 3.5], "RPBE": [1.01, 1.01, -16.8, -15.0, -13.7]}, {"step": "Ru(acac)3* → Ru(CH3C(O)CHC(CH2)O)(acac)2* + H*", "rev-vdW-DF2": [-1.77, 0.24, 11.6, 11.9, 12.0], "r²SCAN+rVV10": [-2.25, 0.13, 12.8, 12.8, 12.8], "optB88-vdW": [-1.5, 0.34, 10.5, 10.9, 11.3], "RPBE": [-0.39, 0.28, 11.2, 11.5, 11.7], "bonds_at_the_saddle": "C–H 1.42 Å", "log10_prefactor": 14.0}, {"step": "Ru(CH3C(O)CHC(CH2)O)(acac)2* → Ru(acac)2* + CH3C(O)CHC(CH2)O*", "rev-vdW-DF2": [-0.54, 0.59, 7.0, 8.1, 8.9], "r²SCAN+rVV10": [-0.44, 0.82, 4.5, 6.1, 7.2], "optB88-vdW": [-0.43, 0.57, 7.3, 8.3, 9.1], "RPBE": [-0.67, 0.37, 9.4, 10.1, 10.6], "bonds_at_the_saddle": "Ru–O 2.77 Å", "log10_prefactor": 13.3}, {"step": "Ru(acac)2* → Ru(CH3C(O)CHC(CH2)O)(acac)* + H*", "rev-vdW-DF2": [-0.67, 0.23, 11.9, 12.1, 12.3], "r²SCAN+rVV10": [-0.81, 0.16, 12.7, 12.8, 12.9], "optB88-vdW": [-0.61, 0.32, 11.0, 11.3, 11.6], "RPBE": [-0.55, 0.34, 10.7, 11.1, 11.4], "bonds_at_the_saddle": "C–H 1.40 Å", "log10_prefactor": 14.1}, {"step": "Ru(CH3C(O)CHC(CH2)O)(acac)* → Ru(acac)* + CH3C(O)CHC(CH2)O*", "note": "Its top is the highest of several saddles.", "rev-vdW-DF2": [0.34, 1.27, 0.2, 2.5, 4.1], "r²SCAN+rVV10": [0.42, 1.4, -1.2, 1.3, 3.1], "optB88-vdW": [0.26, 1.33, -0.4, 2.0, 3.7], "RPBE": [-0.86, 1.04, 2.6, 4.5, 5.8], "bonds_at_the_saddle": "Ru–O 2.94 Å", "log10_prefactor": 13.6}, {"step": "Ru(acac)* → Ru(CH3C(O)CHC(CH2)O)* + H*", "rev-vdW-DF2": [-0.72, 0.23, 10.7, 10.9, 11.0], "r²SCAN+rVV10": [-0.91, 0.08, 12.4, 12.2, 12.1], "optB88-vdW": [-0.56, 0.43, 8.6, 9.2, 9.5], "RPBE": [0.11, 1.06, 1.9, 3.6, 4.8], "bonds_at_the_saddle": "C–H 1.39 Å", "log10_prefactor": 12.9}, {"step": "Ru(CH3C(O)CHC(CH2)O)* → Ru* + CH3C(O)CHC(CH2)O*", "rev-vdW-DF2": [-0.05, 0.51, 7.1, 8.0, 8.7], "r²SCAN+rVV10": [-0.1, 0.51, 7.1, 8.0, 8.7], "optB88-vdW": [0.04, 0.51, 7.1, 8.0, 8.7], "RPBE": [0.18, 0.55, 6.7, 7.7, 8.4], "bonds_at_the_saddle": "Ru–O 2.33 Å", "log10_prefactor": 12.5}, {"step": "CH3C(O)CHC(CH2)O* → CH2C(O)CHC(CH2)O* + H*", "times": "3", "rev-vdW-DF2": [-0.6, 0.17, 11.9, 12.1, 12.2], "r²SCAN+rVV10": [-0.65, 0.18, 11.8, 12.0, 12.1], "optB88-vdW": [-0.53, 0.25, 11.0, 11.3, 11.5], "RPBE": [-0.47, 0.27, 10.9, 11.2, 11.4], "bonds_at_the_saddle": "C–H 1.44 Å", "log10_prefactor": 13.5}, {"step": "CH2C(O)CHC(CH2)O* → CH2C(O)CHC(CH)O* + H*", "times": "3", "rev-vdW-DF2": [0.43, 0.96, 4.6, 6.2, 7.2], "r²SCAN+rVV10": [0.42, 0.98, 4.4, 6.0, 7.1], "optB88-vdW": [0.56, 1.09, 3.3, 5.0, 6.3], "RPBE": [0.59, 1.13, 2.9, 4.7, 6.0], "bonds_at_the_saddle": "C–H 1.65 Å", "log10_prefactor": 14.6}, {"step": "CH2C(O)CHC(CH)O* → CH2C(O)CHC(C)O* + H*", "times": "3", "rev-vdW-DF2": [-0.2, 0.45, 9.4, 10.1, 10.6], "r²SCAN+rVV10": [-0.29, 0.41, 9.9, 10.5, 10.9], "optB88-vdW": [-0.16, 0.5, 8.9, 9.7, 10.2], "RPBE": [-0.2, 0.45, 9.4, 10.1, 10.5], "bonds_at_the_saddle": "C–H 1.62 Å", "log10_prefactor": 14.0}, {"step": "CH2C(O)CHC(C)O* → CH2C(CH)O* + CCO*", "times": "3", "rev-vdW-DF2": [0.13, 0.92, 5.1, 6.7, 7.9], "r²SCAN+rVV10": [0.21, 1.06, 3.6, 5.5, 6.9], "optB88-vdW": [0.12, 0.91, 5.2, 6.8, 8.0], "RPBE": [-0.25, 0.66, 7.9, 9.1, 9.9], "bonds_at_the_saddle": "C–C 1.93 Å", "log10_prefactor": 14.9}, {"step": "CH2C(CH)O* → CH2C(C)O* + H*", "times": "3", "rev-vdW-DF2": [-0.27, 0.37, 10.2, 10.7, 11.1], "r²SCAN+rVV10": [-0.33, 0.36, 10.3, 10.8, 11.2], "optB88-vdW": [-0.23, 0.41, 9.7, 10.3, 10.8], "RPBE": [-0.22, 0.41, 9.7, 10.3, 10.8], "bonds_at_the_saddle": "C–H 1.61 Å", "log10_prefactor": 14.0}, {"step": "CH2C(C)O* → CCO* + CH2*", "times": "3", "rev-vdW-DF2": [-0.27, 0.54, 8.8, 9.7, 10.3], "r²SCAN+rVV10": [-0.24, 0.63, 7.9, 9.0, 9.7], "optB88-vdW": [-0.24, 0.61, 8.1, 9.1, 9.8], "RPBE": [-0.49, 0.41, 10.3, 10.9, 11.3], "bonds_at_the_saddle": "C–C 1.91 Å", "log10_prefactor": 14.5}, {"step": "CCO* → CO* + C*", "times": "6", "rev-vdW-DF2": [-0.63, 0.38, 9.0, 9.6, 10.0], "r²SCAN+rVV10": [-0.81, 0.31, 9.7, 10.2, 10.6], "optB88-vdW": [-0.62, 0.43, 8.4, 9.2, 9.7], "RPBE": [-0.59, 0.44, 8.4, 9.1, 9.6], "bonds_at_the_saddle": "C–C 1.76 Å", "log10_prefactor": 13.0}, {"step": "CO* + O* → CO2*", "times": "6", "rev-vdW-DF2": [1.39, 1.67, -4.9, -1.8, 0.4], "r²SCAN+rVV10": [1.45, 1.85, -6.7, -3.3, -0.9], "optB88-vdW": [1.46, 1.68, -5.0, -1.9, 0.3], "RPBE": [1.5, 1.68, -4.9, -1.8, 0.3], "bonds_at_the_saddle": "O–C 1.69 Å", "log10_prefactor": 12.9}, {"step": "CO2* → CO2(g)", "times": "6", "rev-vdW-DF2": [0.5, 0.5, 10.9, 11.8, 12.4], "r²SCAN+rVV10": [0.74, 0.74, 8.3, 9.7, 10.6], "optB88-vdW": [0.45, 0.45, 11.4, 12.2, 12.8], "RPBE": [-0.37, 0.0, 13.0, 13.1, 13.1], "log10_prefactor": 16.2}, {"step": "CH2* → CH* + H*", "times": "3", "rev-vdW-DF2": [-0.59, 0.07, 12.9, 12.9, 13.0], "r²SCAN+rVV10": [-0.65, 0.06, 13.0, 13.0, 13.0], "optB88-vdW": [-0.57, 0.08, 12.7, 12.8, 12.8], "RPBE": [-0.55, 0.07, 12.8, 12.9, 12.9], "bonds_at_the_saddle": "C–H 1.50 Å", "log10_prefactor": 13.5}, {"step": "2 CH* → C2H2*", "times": "3/2", "rev-vdW-DF2": [0.42, 1.22, -0.2, 2.1, 3.7], "r²SCAN+rVV10": [0.53, 1.34, -1.6, 1.0, 2.7], "optB88-vdW": [0.45, 1.23, -0.4, 2.0, 3.6], "RPBE": [0.38, 1.17, 0.3, 2.5, 4.1], "bonds_at_the_saddle": "C–C 2.09 Å", "log10_prefactor": 12.8}, {"step": "C2H2* → CHC* + H*", "times": "3/2", "rev-vdW-DF2": [-0.07, 0.68, 7.3, 8.3, 9.1], "r²SCAN+rVV10": [-0.15, 0.65, 7.6, 8.6, 9.4], "optB88-vdW": [-0.02, 0.73, 6.7, 7.9, 8.8], "RPBE": [-0.01, 0.74, 6.6, 7.8, 8.7], "bonds_at_the_saddle": "C–H 1.59 Å", "log10_prefactor": 14.3}, {"step": "2 H* → H2*, with no saddle by assumption", "times": "39/4", "note": "Many starts of H2* fell apart as they relaxed on the learned potential PET-MAD, so the simulation lets it split and rejoin with no saddle, beside any path that has one. DFT didn't test that.", "reaction_energy_eV": {"rev-vdW-DF2": 0.71, "r²SCAN+rVV10": 0.77, "optB88-vdW": 0.67, "RPBE": 0.66}}, {"step": "H2* → H2(g)", "times": "39/4", "rev-vdW-DF2": [0.52, 0.52, 9.1, 9.9, 10.5], "r²SCAN+rVV10": [0.69, 0.69, 7.3, 8.5, 9.3], "optB88-vdW": [0.44, 0.44, 9.9, 10.6, 11.1], "RPBE": [0.28, 0.28, 11.6, 12.0, 12.3], "log10_prefactor": 14.5}, {"step": "Ru* → Ru(s)", "reaction_energy_eV": {"rev-vdW-DF2": -1.34, "r²SCAN+rVV10": -1.37, "optB88-vdW": -1.26, "RPBE": -1.24}}]}, {"dose": "O2", "sum": "12 O2(g) + 3/2 CHC* + 6 C* → 9 CO2(g) + 3/4 H2(g) + 6 O*", "steps": [{"step": "O2(g) → O2*", "times": "12", "rev-vdW-DF2": [-1.0, 0.0, 5.2, 5.1, 5.1], "r²SCAN+rVV10": [-0.82, 0.0, 5.2, 5.1, 5.1], "optB88-vdW": [-1.02, 0.0, 5.2, 5.1, 5.1], "RPBE": [-0.36, 0.0, 5.2, 5.0, 4.7]}, {"step": "O2* → 2 O*, with no saddle by assumption", "times": "12", "note": "Many starts of O2* fell apart as they relaxed on the learned potential PET-MAD, so the simulation lets it split and rejoin with no saddle, beside any path that has one. DFT didn't test that.", "reaction_energy_eV": {"rev-vdW-DF2": -5.12, "r²SCAN+rVV10": -5.59, "optB88-vdW": -5.11, "RPBE": -4.73}}, {"step": "CHC* + O* → CHCO*", "times": "3/2", "rev-vdW-DF2": [0.84, 2.14, -9.6, -5.6, -2.8], "r²SCAN+rVV10": [0.98, 2.37, -12.0, -7.6, -4.5], "optB88-vdW": [0.85, 2.1, -9.2, -5.3, -2.5], "RPBE": [0.65, 2.05, -8.7, -4.9, -2.2], "bonds_at_the_saddle": "C–O 1.81 Å", "log10_prefactor": 13.2}, {"step": "CHCO* → CO* + CH*", "times": "3/2", "rev-vdW-DF2": [-0.89, 0.36, 10.0, 10.6, 11.1], "r²SCAN+rVV10": [-0.95, 0.43, 9.3, 10.1, 10.6], "optB88-vdW": [-0.99, 0.34, 10.2, 10.8, 11.3], "RPBE": [-1.11, 0.26, 11.1, 11.5, 11.9], "bonds_at_the_saddle": "C–C 1.74 Å", "log10_prefactor": 13.8}, {"step": "CH* → C* + H*", "times": "3/2", "rev-vdW-DF2": [0.05, 0.84, 5.2, 6.6, 7.6], "r²SCAN+rVV10": [-0.04, 0.82, 5.4, 6.8, 7.8], "optB88-vdW": [0.11, 0.9, 4.6, 6.1, 7.2], "RPBE": [0.12, 0.9, 4.7, 6.2, 7.2], "bonds_at_the_saddle": "C–H 1.62 Å", "log10_prefactor": 14.1}, {"step": "C* + O* → CO*", "times": "15/2", "rev-vdW-DF2": [0.25, 2.28, -10.4, -6.1, -3.2], "r²SCAN+rVV10": [0.44, 2.51, -12.7, -8.1, -4.8], "optB88-vdW": [0.18, 2.3, -10.6, -6.3, -3.3], "RPBE": [-0.21, 2.21, -9.6, -5.5, -2.6], "bonds_at_the_saddle": "C–O 1.77 Å", "log10_prefactor": 13.9}, {"step": "CO* + O* → CO2*", "times": "9", "values": "as above"}, {"step": "CO2* → CO2(g)", "times": "9", "values": "as above"}, {"step": "2 H* → H2*, with no saddle by assumption", "times": "3/4", "values": "as above"}, {"step": "H2* → H2(g)", "times": "3/4", "values": "as above"}]}]}, "competing_reactions": {"fastest_steps_of_each_reactant_and_ligand": {"Ru(acac)3*": [{"step": "Ru(acac)3* → Ru(CH3C(O)CHC(CH2)O)(acac)2* + H*", "values": "as above"}, {"step": "Ru(acac)3* → Ru(acac)2* + acac*", "note": "Its top is the highest of several saddles.", "rev-vdW-DF2": [-1.77, 0.41, 8.1, 8.9, 9.5], "r²SCAN+rVV10": [-1.97, 0.45, 7.7, 8.6, 9.2], "optB88-vdW": [-1.48, 0.37, 8.5, 9.3, 9.8], "RPBE": [-0.64, 0.32, 9.1, 9.8, 10.2], "bonds_at_the_saddle": "Ru–O 2.08 Å", "log10_prefactor": 12.5}, {"step": "Ru(acac)3* + H* → Ru(acac)2* + Hacac*", "note": "Its top isn't a converged saddle, but is held where a learned potential's was.", "rev-vdW-DF2": [-1.18, 1.11, 1.6, 3.7, 5.1], "r²SCAN+rVV10": [-1.3, 1.11, 1.7, 3.7, 5.2], "optB88-vdW": [-0.93, 1.08, 1.9, 3.9, 5.3], "RPBE": [-0.16, 0.96, 3.2, 5.0, 6.3], "log10_prefactor": 13.4}, {"step": "Ru(acac)3* → Ru(acac)3(g)", "rev-vdW-DF2": [3.3, 3.3, -12.5, -6.3, -1.9], "r²SCAN+rVV10": [3.88, 3.88, -18.7, -11.4, -6.3], "optB88-vdW": [3.23, 3.23, -11.8, -5.7, -1.4], "RPBE": [-1.01, 0.0, 13.0, 13.1, 13.1], "log10_prefactor": 22.7}], "O2*": [{"step": "O2* → 2 O*", "note": "Its lowest proposed path had no saddle. Any further barrier is the height of a pose on that path over the lowest one.", "rev-vdW-DF2": [-5.12, 0.0, 13.0, 13.1, 13.1], "r²SCAN+rVV10": [-5.59, 0.0, 13.0, 13.1, 13.1], "optB88-vdW": [-5.11, 0.0, 13.0, 13.1, 13.1], "RPBE": [-4.73, 0.0, 13.0, 13.1, 13.1], "log10_prefactor": 13.1}, {"step": "O2* → O2(g)", "rev-vdW-DF2": [1.0, 1.0, 5.8, 7.5, 8.7], "r²SCAN+rVV10": [0.82, 0.82, 7.7, 9.1, 10.1], "optB88-vdW": [1.02, 1.02, 5.5, 7.3, 8.5], "RPBE": [0.36, 0.36, 12.6, 13.1, 13.1], "log10_prefactor": 16.3}], "NH3*": [{"step": "NH3* → NH3(g)", "rev-vdW-DF2": [1.19, 1.19, 3.7, 5.6, 7.0], "r²SCAN+rVV10": [1.3, 1.3, 2.4, 4.6, 6.1], "optB88-vdW": [1.17, 1.17, 3.9, 5.8, 7.2], "RPBE": [0.64, 0.64, 9.5, 10.4, 11.1], "log10_prefactor": 16.1}, {"step": "acac* + NH3* → Hacac* + NH2*", "rev-vdW-DF2": [0.41, 1.04, 1.7, 3.4, 4.7], "r²SCAN+rVV10": [0.44, 1.08, 1.2, 3.1, 4.4], "optB88-vdW": [0.43, 1.03, 1.7, 3.5, 4.8], "RPBE": [0.47, 1.14, 0.6, 2.6, 4.0], "bonds_at_the_saddle": "N–H 1.87 Å, O–H 1.01 Å", "log10_prefactor": 12.6}, {"step": "NH3* + O* → NH2* + OH*", "rev-vdW-DF2": [0.55, 1.15, 1.0, 3.0, 4.4], "r²SCAN+rVV10": [0.57, 1.22, 0.3, 2.4, 3.9], "optB88-vdW": [0.58, 1.14, 1.1, 3.1, 4.5], "RPBE": [0.66, 1.13, 1.2, 3.2, 4.6], "bonds_at_the_saddle": "N–H 2.07 Å, H–O 0.99 Å", "log10_prefactor": 13.1}, {"step": "NH3* → NH2* + H*", "rev-vdW-DF2": [-0.18, 1.21, 1.0, 3.0, 4.4], "r²SCAN+rVV10": [-0.24, 1.24, 0.7, 2.8, 4.2], "optB88-vdW": [-0.12, 1.27, 0.4, 2.5, 3.9], "RPBE": [-0.01, 1.36, -0.6, 1.7, 3.2], "bonds_at_the_saddle": "N–H 1.42 Å", "log10_prefactor": 13.7}], "acac*": [{"step": "acac* → CH3C(O)CHC(CH2)O* + H*", "rev-vdW-DF2": [-0.54, 0.24, 12.0, 12.2, 12.4], "r²SCAN+rVV10": [-0.72, 0.12, 13.0, 13.1, 13.1], "optB88-vdW": [-0.45, 0.34, 11.0, 11.4, 11.7], "RPBE": [-0.41, 0.34, 11.0, 11.4, 11.7], "bonds_at_the_saddle": "C–H 1.43 Å", "log10_prefactor": 14.4}, {"step": "acac* + NH3* → Hacac* + NH2*", "values": "as above"}, {"step": "acac* + O* → CH3C(O)CHC(CH2)O* + OH*", "rev-vdW-DF2": [0.19, 1.3, 1.2, 3.3, 4.8], "r²SCAN+rVV10": [0.09, 1.3, 1.2, 3.3, 4.8], "optB88-vdW": [0.24, 1.4, 0.1, 2.4, 4.0], "RPBE": [0.25, 1.36, 0.6, 2.8, 4.4], "bonds_at_the_saddle": "C–H 1.44 Å, H–O 1.39 Å", "log10_prefactor": 14.8}]}, "the_precursor_alone": {"about": "One dose and purge of the precursor on the clean face at 400 °C, in rev-vdW-DF2's simulation.", "gases_given_off_less_taken_up_per_nm2": {"H2(g)": 8.9, "CO(g)": 5.1, "Ru(acac)3(g)": -0.85}, "left_on_each_nm2": {"C2*": 2.9, "C*": 1.8}, "one_of_its_routes": "Ru(acac)3(g) → Ru(s) + 6 CO(g) + 21/2 H2(g) + 3 C2* + 3 C*", "steps": [{"step": "Ru(acac)3(g) → Ru(acac)3*", "values": "as above"}, {"step": "Ru(acac)3* → Ru(CH3C(O)CHC(CH2)O)(acac)2* + H*", "values": "as above"}, {"step": "Ru(CH3C(O)CHC(CH2)O)(acac)2* → Ru(acac)2* + CH3C(O)CHC(CH2)O*", "values": "as above"}, {"step": "Ru(acac)2* → Ru(CH3C(O)CHC(CH2)O)(acac)* + H*", "values": "as above"}, {"step": "Ru(CH3C(O)CHC(CH2)O)(acac)* → Ru(acac)* + CH3C(O)CHC(CH2)O*", "values": "as above"}, {"step": "Ru(acac)* → Ru(CH3C(O)CHC(CH2)O)* + H*", "values": "as above"}, {"step": "Ru(CH3C(O)CHC(CH2)O)* → Ru* + CH3C(O)CHC(CH2)O*", "values": "as above"}, {"step": "CH3C(O)CHC(CH2)O* → CH2C(O)CHC(CH2)O* + H*", "times": "3", "values": "as above"}, {"step": "CH2C(O)CHC(CH2)O* → CH2C(O)CHC(CH)O* + H*", "times": "3", "values": "as above"}, {"step": "CH2C(O)CHC(CH)O* → CH2C(O)CHC(C)O* + H*", "times": "3", "values": "as above"}, {"step": "CH2C(O)CHC(C)O* → CH2C(CH)O* + CCO*", "times": "3", "values": "as above"}, {"step": "CH2C(CH)O* → CH2C(C)O* + H*", "times": "3", "values": "as above"}, {"step": "CH2C(C)O* → CCO* + CH2*", "times": "3", "values": "as above"}, {"step": "CCO* → CO* + C*", "times": "6", "values": "as above"}, {"step": "CO* → CO(g)", "times": "6", "rev-vdW-DF2": [2.03, 2.03, -5.3, -1.7, 0.8], "r²SCAN+rVV10": [2.22, 2.22, -7.3, -3.4, -0.6], "optB88-vdW": [1.99, 1.99, -4.8, -1.3, 1.1], "RPBE": [1.65, 1.65, -1.2, 1.7, 3.7], "log10_prefactor": 16.2}, {"step": "CH2* → CH* + H*", "times": "3", "values": "as above"}, {"step": "CH* + C* → CHC*", "times": "3", "rev-vdW-DF2": [0.3, 1.35, -1.4, 1.1, 2.9], "r²SCAN+rVV10": [0.41, 1.48, -2.8, 0.0, 1.9], "optB88-vdW": [0.32, 1.36, -1.5, 1.1, 2.8], "RPBE": [0.26, 1.31, -0.9, 1.5, 3.2], "bonds_at_the_saddle": "C–C 2.12 Å", "log10_prefactor": 13.0}, {"step": "CHC* → C2* + H*", "times": "3", "rev-vdW-DF2": [0.48, 1.31, 0.7, 2.9, 4.5], "r²SCAN+rVV10": [0.42, 1.31, 0.7, 2.9, 4.5], "optB88-vdW": [0.52, 1.35, 0.3, 2.6, 4.2], "RPBE": [0.55, 1.37, 0.0, 2.4, 4.0], "bonds_at_the_saddle": "C–H 1.60 Å", "log10_prefactor": 14.4}, {"step": "2 H* → H2*, with no saddle by assumption", "times": "21/2", "values": "as above"}, {"step": "H2* → H2(g)", "times": "21/2", "values": "as above"}, {"step": "Ru* → Ru(s)", "values": "as above"}]}, "by_thermodynamics": {"about": "Each reactant's most favourable overall reaction by itself or with the film, whatever its rate, among the calculated solids and this network's gases, by rev-vdW-DF2's free energy at 300 °C.", "Ru(acac)3": {"reaction": "Ru(acac)3(g) → Ru(s) + 27/4 C(s) + 3 CO2(g) + 21/4 CH4(g)", "electronic energy, and free energy at 200, 300 and 400 °C with each gas at 1 bar, in eV": {"rev-vdW-DF2": [-4.47, -9.47, -10.4, -11.32], "r²SCAN+rVV10": [-4.12, -9.11, -10.05, -10.97], "optB88-vdW": [-4.3, -9.3, -10.24, -11.15], "RPBE": [-5.27, -10.27, -11.2, -12.12]}, "agreement": "The functionals agree on the sign at 300 °C, where they differ by up to 1.15 eV, or 11% of its mean size."}, "O2": {"reaction": "Ru(s) + O2(g) → RuO2(s)", "electronic energy, and free energy at 200, 300 and 400 °C with each gas at 1 bar, in eV": {"rev-vdW-DF2": [-3.52, -2.56, -2.37, -2.18], "r²SCAN+rVV10": [-3.73, -2.77, -2.58, -2.4], "optB88-vdW": [-3.79, -2.83, -2.64, -2.45], "RPBE": [-2.5, -1.54, -1.35, -1.16]}, "agreement": "The functionals agree on the sign at 300 °C, where they differ by up to 1.29 eV, or 58% of its mean size."}, "NH3": {"reaction": "NH3(g) → 3/2 H2(g) + 1/2 N2(g)", "electronic energy, and free energy at 200, 300 and 400 °C with each gas at 1 bar, in eV": {"rev-vdW-DF2": [0.84, -0.01, -0.12, -0.24], "r²SCAN+rVV10": [0.99, 0.14, 0.03, -0.09], "optB88-vdW": [0.77, -0.08, -0.19, -0.31], "RPBE": [0.8, -0.05, -0.16, -0.28]}, "agreement": "The functionals disagree on the sign at 300 °C, where they differ by up to 0.22 eV, or 176% of its mean size."}}, "decomposition_in_the_gas": {"method": "Single points in Gaussian bases in our DFT code, on PBE0-D3(BJ) structures, for the single steps that a search with the learned potential OrbMol-v2 found likeliest. Saddles have transition-state theory's rates, and bonds that break without one a ceiling, from rejoining at every collision. The rates are for 10 Pa of the vapour in 100 Pa of N2, and are forward ones alone, so less is lost where the products rejoin. Surfaces, chains and routes of several steps aren't counted, and can be far faster. Against 5 measured rates of silanes' and aluminium alkyls' eliminations at high pressure, the rates were off by a mean factor of 18.1 in ωB97M-V, 19.8 in PBE0-D3(BJ) and 86.0 in r²SCAN-D4. As free-energy barriers, in ωB97M-V, 8 differences between them of over 0.2 eV (0.68 on average) were 29% off, and 100% had the right sign. So ωB97M-V missed our pass mark (tenfold, with differences under 50% off and 85% right in sign). No transition metal's rate was checked, nor the slowing at low pressure. These rates aren't in the simulation.", "Ru(acac)3": {"fastest_at_400_°C": "Ru(acac)3 → Ru(CH3C(O)CHCO)(acac)2 + CH3", "log10 of a ceiling on the calculated channels' forward rate per second at 200, 300 and 400 °C": {"ωB97M-V": [-11.2, -6.0, -2.2], "PBE0-D3(BJ)": [-10.8, -5.5, -1.7], "r²SCAN-D4": [-7.6, -3.1, 0.1], "ωB97M(2)": [-9.3, -4.5, -1.1]}}, "O2": {"fastest_at_400_°C": "O2 → 2 O", "log10 of a ceiling on the calculated channels' forward rate per second at 200, 300 and 400 °C": {"ωB97M-V": [-48.3, -38.7, -32.0], "PBE0-D3(BJ)": [-49.1, -39.4, -32.5], "r²SCAN-D4": [-51.4, -41.2, -34.1], "ωB97M(2)": [-47.9, -38.4, -31.7], "CCSD(T)": [-45.8, -36.6, -30.2]}}, "NH3": {"fastest_at_400_°C": "NH3 → NH2 + H", "log10 of a ceiling on the calculated channels' forward rate per second at 200, 300 and 400 °C": {"ωB97M-V": [-38.2, -29.6, -23.6], "PBE0-D3(BJ)": [-36.8, -28.6, -22.7], "r²SCAN-D4": [-36.3, -28.1, -22.3], "ωB97M(2)": [-38.4, -29.8, -23.8], "CCSD(T)": [-37.9, -29.4, -23.5]}}}}, "simulated_growth": {"about": "Simulated every 25 °C. Growth is the metal's atoms a nm² in the last cycle, and counts from 0.15. It's unlimited, as in chemical vapour deposition, if it's over 30 or if a dose of the precursor by itself still deposits over a quarter as much after 200 to 1,900 s of it, on the shared steps, which lack any traps or routes that this cycle's add. That deposit may then still be changing, by tenfold or more. What one reactant deposits otherwise is named at about that share, and etching is a net loss of the metal. Such rates assume an endless supply of gas. Self-limited growth needn't be saturated, since the cycle may clear the residues that stop a reactant by itself. A window is where growth is self-limited, the metal's share of the deposit is within 9 at.% of the film's, the precursor doesn't go on depositing with its residues, and no foreign solid is named. One is named only if it's favoured at the end of every dose (in unlimited growth, of the precursor's), among the elements and the incomplete set of compounds, nearly all binary, that were calculated. The face also has to hold over one atom a nm² of each of its foreign elements, even if only in whole ligands, so a solid may be favoured within a window too. Of several, the one that gains most for each of its atoms is named, though another may be more stable. Wherever growth passed those tests as self-limited, up to five cycles were also run with the precursor's dose 100 times as long, and likewise with that of any co-reactant with Al or Zn. The precursor's part of a deposit is its metal, and that co-reactant's is all the rest. Unless that part was then under 4.5 atoms a nm², or under 7.5 times the usual growth, whole runs followed with the dose 10 and 100 times as long, and one that swings gives its mean. A rise from one length to the next is steep if each usual dose's length adds over 0.15 atoms a nm², and over a quarter of the usual growth. Growth doesn't count as self-limited where that part passes 45 atoms a nm² (80 for the precursor on a metal, with a co-reactant of Si or B, or with one of Al or Zn where the precursor alone deposits under 0.15) with or after a steep rise, even if it then levels off. Where the hundredfold dose gave under 45, but over 13.5 and over 22.5 times the usual growth, a dose 1,000 times as long was run too, which counts only if its own rise is steep. All those runs start from the clean face, which a longer dose can poison sooner, so a rise can be missed. The amounts are given up to 400 °C, and not for the further runs. All four functionals put every checked deposition from a halide, a carbonyl or RuO4 too far uphill, by about half of its enthalpy's mean size, so a lack of growth, or etching, may be false even where they agree.", "doubt": "The precursor's carbon has no sink in the model's main runs, so any that stays shuts the face, and limits the growth by assumption. A lack of deposition by the precursor alone, or a window's upper end, is therefore no sign that it's stable. In the other limit, if its carbon can also become graphite with no barrier, which may be too easy, the precursor alone first goes on depositing at 175 °C in rev-vdW-DF2. Only bare C atoms and chains become graphite, so any other fragments can jam the face, and delay that by over 100 K. RuO2 leaves as fast as its vapour pressure in the model allows at 500 °C in RPBE. That rate is an upper bound, and the pressure can be several powers of ten off, so any etching, onset or end of growth there is unsure. Up to 400 °C the film is etched as RuO4 in only some functionals (350 to 400 °C in RPBE), so that may be their error. Whether rev-vdW-DF2 has a window rests on which adsorbates are assumed to crowd each other.", "rev-vdW-DF2": {"outcomes": {"50 to 125 °C": "no growth of Ru, with solid RuO2 favoured", "150 to 650 °C": "self-limited growth"}, "°C": [100, 150, 200, 250, 300, 350, 400], "Ru in a cycle": [0, 0.69, 1.3, 1.4, 1.4, 1.5, 1.5], "Ru from the precursor alone, with no sink for its carbon": [0, 0, 0, 0, 0, 0, 0], "Ru from the precursor alone, if its residues can form solids, and its carbon graphite, with no barrier": [0, 0.025, 0.96, 15, 150, 1100, 6000], "C left in broken ligands by its first dose": [9.2, 10, 16, 13, 11, 9.0, 7.7], "at_125_°C_where_the_cycles_give_no_growth": {"left_on_each_nm2": {"O*": 16, "RuO(acac)*": 1.6, "H*": 0.54, "Ru(CH3C(O)CHC(CH2)O)(acac)*": 0.22}, "most_limiting_step": "Ru(CH3C(O)CHC(CH2)O)* → Ru* + CH3C(O)CHC(CH2)O*, in the dose and purge of Ru(acac)3. Its barrier on the bare face is 0.51 eV. Made ten times faster both ways, it raises the growth a few cycles later from 0.045 to 0.19, the most of 23 tried that pile up no residue. Over the last 20 of 200 more cycles the mean growth is 0.17 with that haste, and 0.044 without. It makes a bare adatom, which real growth may not need."}}, "r²SCAN+rVV10": {"outcomes": {"50 to 150 °C": "no growth of Ru, with solid RuO2 favoured", "175 °C": "self-limited growth, with solid RuO2 favoured", "200 to 650 °C": "self-limited growth"}, "°C": [100, 150, 200, 250, 300, 350, 400], "Ru in a cycle": [0, 0.049, 0.77, 1.3, 1.5, 1.7, 1.9], "Ru from the precursor alone, with no sink for its carbon": [0, 0.0057, 0, 0, 0, 0, 0], "Ru from the precursor alone, if its residues can form solids, and its carbon graphite, with no barrier": [0, 0.0072, 0.12, 2.3, 28, 240, 1400], "C left in broken ligands by its first dose": [9.2, 9.1, 10, 15, 12, 12, 11], "at_150_°C_where_the_cycles_give_no_growth": {"left_on_each_nm2": {"O*": 16, "H*": 3.5, "Ru(CH3C(O)CHC(CH2)O)(acac)*": 1.2, "C*": 0.084}, "most_limiting_step": "Ru(CH3C(O)CHC(CH2)O)(acac)* → Ru(acac)* + CH3C(O)CHC(CH2)O*, in the dose and purge of O2. Its barrier on the bare face is 1.40 eV. Made ten times faster both ways, it raises the growth a few cycles later from 0.049 to 0.35, the most of 21 tried that pile up no residue. Over the last 20 of 200 more cycles the mean growth is 0.35 with that haste, and 0.049 without."}}, "optB88-vdW": {"outcomes": {"50 to 125 °C": "no growth of Ru, with solid RuO2 favoured", "150 to 175 °C": "self-limited growth, with solid RuO2 favoured", "200 to 650 °C": "self-limited growth"}, "°C": [100, 150, 200, 250, 300, 350, 400], "Ru in a cycle": [0, 0.22, 1.1, 1.2, 1.2, 1.4, 1.4], "Ru from the precursor alone, with no sink for its carbon": [0, 0.013, 0, 0, 0, 0, 0], "Ru from the precursor alone, if its residues can form solids, and its carbon graphite, with no barrier": [0, 0.043, 1.3, 14, 160, 1000, 5100], "C left in broken ligands by its first dose": [9.1, 9.3, 13, 11, 9.2, 8.0, 7.0], "at_125_°C_where_the_cycles_give_no_growth": {"left_on_each_nm2": {"O*": 16, "RuO(acac)*": 1.8, "Ru(CH3C(O)CHC(CH2)O)(acac)*": 0.15}, "most_limiting_step": "The face is still slowly filling with O, of which the doses remove less than they bring."}}, "RPBE": {"outcomes": {"50 to 300 °C": "no growth of Ru, with solid RuO2 favoured", "325 to 650 °C": "etching"}, "°C": [100, 150, 200, 250, 300, 350, 400], "Ru in a cycle": [0, 0, 0, 0, -0.0096, -1.1, -1.2], "Ru from the precursor alone, with no sink for its carbon": [0, 0, 0, 0, 0, 0, 0], "Ru from the precursor alone, if its residues can form solids, and its carbon graphite, with no barrier": [0, 0, 0, 0, 0, 0, 0], "C left in broken ligands by its first dose": [0, 0, 0, 0, 0, 0, 0], "at_300_°C_where_the_cycles_give_no_growth": {"left_on_each_nm2": {"O*": 14}}}, "rev-vdW-DF2, if every adsorbate crowds every other": {"50 to 175 °C": "no growth of Ru, with solid RuO2 favoured", "200 to 275 °C": "no growth of Ru, with solid C favoured", "300 to 500 °C": "no growth of Ru, with solid RuO2 favoured", "525 °C": "no growth of Ru", "550 to 600 °C": "etching", "625 to 650 °C": "self-limited growth"}}, "one_simulated_cycle": {"about": "Cycle 3 of rev-vdW-DF2's simulation at 275 °C, on each nm². Only the largest amounts are given.", "doses": [{"dose": "Ru(acac)3", "gases_given_off_less_taken_up": {"H2(g)": 12, "CO2(g)": 7.1, "CO(g)": 3.6, "Ru(acac)3(g)": -1.4, "H2O(g)": 0.055}, "left_after_its_purge": {"O*": 6.1, "CHC*": 2.6, "CH*": 2.4, "C2*": 0.8, "C*": 0.68, "CCO*": 0.33}}, {"dose": "O2", "gases_given_off_less_taken_up": {"O2(g)": -15, "CO2(g)": 11, "H2(g)": 2.5, "H2O(g)": 0.031}, "left_after_its_purge": {"O*": 16}}, {"dose": "NH3", "gases_given_off_less_taken_up": {}, "left_after_its_purge": {"O*": 16}}]}, "simulated_window_up_to_400_°C": {"rev-vdW-DF2": "150 to 400 °C", "r²SCAN+rVV10": "200 to 400 °C", "optB88-vdW": "200 to 400 °C", "RPBE": "none", "agreement": "The functionals disagree on whether there is one.", "rev-vdW-DF2, if every adsorbate crowds every other": "none", "what the precursor's own deposition leaves of each window if its carbon can also become graphite with no barrier": {"rev-vdW-DF2": "150 to 175 °C", "r²SCAN+rVV10": "200 °C", "optB88-vdW": "none"}, "caveat": "Within rev-vdW-DF2's window, a long dose of the precursor by itself favours solid C. It might go on decomposing on that solid, which the model can't show, so a real window may end far lower.", "solids_within_a_cycle": "At 275 °C rev-vdW-DF2 favours solid C after Ru(acac)3, by 0.81 eV an atom; and RuO2 after O2, by 0.70 eV an atom; and RuO2 after NH3, by 0.45 eV an atom. The model keeps such atoms on top, for another dose to remove, so a real film may be less pure, or that solid.", "self-limited growth, without the window's other conditions": {"rev-vdW-DF2": "150 to 400 °C", "r²SCAN+rVV10": "175 to 400 °C", "optB88-vdW": "150 to 400 °C", "RPBE": "none"}}}